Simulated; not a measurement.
{"formula": "La5AlSi2", "space_group": "I4/mcm", "property": "electric field gradients and quadrupole couplings", "method": {"name": "r²SCAN", "program": "dft", "known_error": "These runs use the DFT code's usual PAW data, as the ground state did."}, "notes": ["The gradients are for atoms at rest. Vzz is the tensor's principal value of largest size. A coupling is the size of eQVzz/h, for the isotope's tabulated quadrupole moment Q (Stone, IAEA, INDC(NDS)-0833, 2021). A site's number counts its element's sites in the structure's order.", "The gradients are those of the magnetic state, whose order, uneven filling of the orbitals or slight distortion can give a site a gradient or an asymmetry that the structure's symmetry forbids. Where it makes a site's atoms differ, the largest is given. An NQR line leaves out the hyperfine field of that order, which would split it."], "caution": "Some of these results are doubtful; see the notes after them.", "structure": {"cell": {"a": 8.096, "c": 14.396}, "sites": [["La", "4c", 0, 0, 0], ["La", "16l", 0.1799, 0.6799, 0.1435], ["Al", "4a", 0, 0, 0.25], ["Si", "8h", 0.3893, 0.8893, 0]], "relaxed_in": "r²SCAN", "starting_structure": "a calculated one from the Alexandria database"}, "values": {"sites": {"La1": {"Vzz_1e21_V_per_m2": 11.4, "asymmetry": 0.0, "isotope": "139La", "quadrupole_coupling_size_MHz": 57.0, "highest_NQR_line_MHz": 12.2}, "La2": {"Vzz_1e21_V_per_m2": 9.02, "asymmetry": 0.07, "isotope": "139La", "quadrupole_coupling_size_MHz": 45.0, "highest_NQR_line_MHz": 9.63}, "Al": {"Vzz_1e21_V_per_m2": 0.43, "asymmetry": 0.0, "Vzz_axis": "along c (towards a neighbouring La)", "isotope": "27Al", "quadrupole_coupling_size_MHz": 1.53, "highest_NQR_line_MHz": 0.458}, "Si": {"Vzz_1e21_V_per_m2": 2.77, "asymmetry": 0.14}}}, "ground_state": {"method": "r²SCAN", "program": "dft", "energy_above_hull_meV_per_atom": 8, "magnetic_order": "ferromagnetic"}, "notes_on_the_results": {"notes": ["At La1, La2 and Si, a coarser mesh of k-points may change the gradient by up to a quarter, or by 0.04 × 10²¹ V/m² where it is small.", "The remaining notes are on the crystal's structure and ground state.", "DFT often gives a metal weak moments that the real one lacks, so this one's may not be real."]}, "run_times": {"this_property": ["r²SCAN single point with electric field gradients (16 atoms, 432 k-points, spin-polarised): 7.2 min on 16 vCPUs (Intel Xeon).", "r²SCAN single point with electric field gradients on a coarser k-mesh as a check (16 atoms, 200 k-points, spin-polarised): 3.0 min on 4 vCPUs (Intel Xeon).", "Together these used 2.1 vCPU-hours."]}}